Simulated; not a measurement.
{"material": "amorphous SiO₂/largely crystalline HfO₂ with an oxide layer of Sm, at 10.9×10¹⁴ cations/cm²", "family": "thinner and thicker dipole layers between amorphous silica and largely crystalline hafnia", "design": {"dopant": "Sm", "codopant": null, "share": 50, "cations": 12}, "added_cations_1e14_per_cm2": {"Sm": 10.88}, "method": "Learned potentials made this structure. NEP89 quenched the two films, and PET-MAD relaxed them, and then, with every mass set to 25 u, melted the middle of the stack at 5000 K, held it at 3200 K for 4.5 ps, cooled it to 1400 K in 9 ps and then to 100 K, and relaxed it. r²SCAN in our DFT code at 500 eV (PAW, Γ point, dipole correction) then relaxed it for up to 12 steps, towards 0.12 eV/Å. Atoms tagged 0 stayed where the potentials put them, and those tagged 2 moved as one body. The undoped stacks' and crystalline oxides' values were calculated beforehand in our DFT code, with the same PAW files. A threshold shift is the vacuum step of a blank, which is the same stack with a layer of HfO₂, less this stack's. The learned potential is poor for open 4f shells, so it melted Y in place of Sm, and only the DFT relaxation tells the two apart. There Sm is trivalent, with its 4f electrons held in the core, so their levels are left out of the gap. The blank's layer has as many cations as this one. What HSE06 adds to the blank is taken from a blank with eight. No cell was tested for whether bonds still join the silica to the hafnia.", "check_against_measurements": "At this dose the method failed its check. With La, Al and Y, mean shifts from the blank were 0.37 V off, where predicting no shift gives 0.29, though the three came out in the measured order. From the stack with no layer, which wasn't the check's zero, they were 0.20 V off. The measured values were interpolated or scaled from other doses, and the other elements and quantities are unchecked at this one. No measured shift was compared for Sm.", "limits": "There is no silicon channel, gate metal or fixed charge, and the layer was put at the interface by hand. The potentials have no explicit long-range electrostatics. PET-MAD's energies favour large dipoles more than r²SCAN's do, so it probably exaggerates differences between layers. The slab's free faces can set its gap. The melt's height is fixed by an assumed volume for each oxide, which the added thickness mostly repeats.", "note": "This is one small glass. Its step scatters from glass to glass by 0.6 to 1.2 V, depending on the layer, so only the mean of many is a prediction. A state's shares are as our DFT code divides it among the atoms, and another division would give other shares.", "caution": "Some of these results are doubtful; see the notes after them.", "zero_of_the_shifts": "The blank only adds HfO₂ to HfO₂, which should shift nothing, yet its vacuum step lies 0.41 ± 0.05 V from that of the stack with no layer, for an unknown cause. So the zero of these shifts is unsure by about that much, and those from the blank were mostly more negative than the measured ones.", "threshold_shift_of_all_cells_V": {"mean": -0.687, "standard_error": 0.083, "cells": 125, "mean_from_the_stack_with_no_layer": -0.275}, "r2SCAN": {"vacuum_step_hafnia_less_silica_eV": -1.098, "slab_gap_eV": 4.499, "highest_filled_state_shares": {"Si": 0.0, "O": 0.95, "Hf": 0.05, "Sm": 0.0}, "lowest_empty_state_shares": {"Si": 0.01, "O": 0.48, "Hf": 0.4, "Sm": 0.1}, "threshold_shift_V": -0.565, "largest_force_left_eV_per_angstrom": 0.064, "dopants": {"Sm": {"effective_coordination_number": 5.53, "oxygen_bond_angstrom": 2.318, "share_of_its_oxygens_on_Si": 0.44, "share_of_its_oxygens_on_Hf": 0.51}}, "Si_O_Si_bridges": 41, "oxygens_on_one_Si": 14, "O_O_bonds": 0}, "structure_from_the_learned_potentials": {"cell_angstrom": [10.5, 10.5, 30.0], "elements": "Si O O Si O O O O O O O O O O Si O O O O Si O Si O Si O O O Si O O Si O Si Si O O O O O Si O O Si Si Si Si Si O O O O O O Si Si O O O Si Si Si Si O O O O O O Si Si O O O O O Hf O O Hf Hf O O O Hf Hf O Hf O Hf O O Hf O O O O O O O O O O Hf Hf O Hf O Hf Hf Hf O O Hf O O O O O O O O Hf O O O O O O Hf O O Hf O Hf Hf O Hf O Hf Hf Hf O O O O Sm O Sm Sm O O O Sm O Sm O O O O Sm O O O Sm O Sm O Sm Sm O O Sm Sm O", "tags": "011000001100101101111111010100100110011011101011111001101100001100000110122221121212221222111222221221211121111121112211121121211222111122212122111111111111111111111111111111", "positions_angstrom": [[5.218, 5.362, 7.925], [1.746, 6.211, 11.641], [8.213, 3.875, 9.275], [4.324, 3.213, 6.036], [1.137, 1.319, 5.851], [6.629, 0.207, 6.054], [0.399, 10.289, 8.006], [4.559, 6.758, 7.366], [1.588, 3.59, 10.32], [5.031, 1.022, 15.047], [2.836, 3.386, 5.394], [2.194, 7.564, 6.582], [0.893, 7.968, 9.709], [7.838, 1.337, 8.171], [1.276, 2.499, 9.219], [10.064, 5.681, 10.053], [4.456, 1.588, 6.164], [9.534, 9.577, 10.069], [6.539, 6.465, 11.597], [7.36, 1.612, 12.277], [5.381, 5.648, 9.49], [4.663, 9.534, 9.317], [4.024, 10.164, 10.68], [7.257, 5.455, 15.34], [0.028, 6.51, 5.433], [6.734, 0.161, 12.49], [10.154, 7.907, 7.587], [0.538, 6.749, 10.76], [5.563, 3.87, 5.16], [4.366, 4.037, 7.458], [6.77, 8.183, 16.122], [4.326, 9.26, 6.213], [7.028, 4.199, 5.861], [8.876, 5.333, 8.975], [7.805, 6.568, 9.262], [3.38, 8.829, 8.578], [7.637, 2.713, 6.07], [7.777, 8.732, 17.23], [3.14, 9.392, 14.143], [1.472, 2.885, 6.13], [2.855, 1.513, 12.196], [6.548, 6.533, 16.404], [5.447, 6.142, 12.777], [0.607, 7.782, 6.263], [2.614, 0.475, 10.998], [0.201, 0.11, 6.384], [10.405, 9.357, 11.443], [7.164, 3.959, 15.973], [6.38, 2.808, 12.676], [8.749, 5.788, 14.863], [4.859, 7.593, 13.143], [1.792, 2.91, 7.722], [9.182, 0.542, 6.073], [6.382, 6.836, 10.019], [8.566, 2.265, 9.348], [9.522, 5.233, 7.483], [6.228, 5.417, 14.057], [2.1, 1.135, 9.627], [10.381, 8.952, 8.819], [7.81, 1.194, 6.569], [5.103, 0.162, 6.606], [3.623, 8.076, 7.152], [10.168, 2.163, 9.153], [8.073, 1.76, 10.809], [5.194, 0.178, 8.214], [0.514, 9.245, 5.549], [6.644, 5.122, 7.157], [0.252, 3.848, 5.657], [9.777, 5.136, 5.896], [9.654, 0.602, 13.934], [0.515, 1.4, 14.162], [8.309, 4.967, 5.174], [7.228, 8.285, 14.589], [5.372, 8.633, 23.016], [5.373, 5.914, 22.831], [1.875, 7.169, 24.413], [1.874, 5.915, 22.831], [0.25, 4.92, 21.115], [8.951, 5.546, 20.54], [5.37, 1.913, 24.405], [7.031, 9.966, 21.163], [3.62, 0.62, 24.769], [4.979, 1.83, 18.507], [7.121, 9.751, 23.302], [0.122, 4.506, 23.319], [1.869, 3.388, 23.023], [3.38, 8.65, 19.727], [7.118, 3.06, 24.839], [8.868, 1.913, 24.407], [8.871, 3.392, 23.026], [2.991, 0.277, 16.604], [4.944, 0.355, 17.038], [8.921, 4.386, 18.931], [7.12, 8.315, 24.835], [1.865, 0.665, 22.818], [8.875, 5.919, 22.837], [8.868, 0.666, 22.818], [1.873, 8.635, 23.015], [9.19, 10.143, 15.15], [0.119, 3.06, 24.84], [5.37, 0.662, 22.817], [3.291, 7.957, 17.882], [3.621, 4.503, 23.311], [1.718, 1.086, 20.682], [8.852, 1.792, 18.718], [3.603, 3.349, 18.962], [3.623, 8.317, 24.834], [2.058, 5.827, 20.678], [8.9, 0.217, 17.172], [10.393, 3.048, 18.261], [3.698, 7.091, 20.963], [3.633, 4.523, 21.152], [5.372, 7.167, 24.414], [6.997, 0.935, 17.054], [1.42, 7.534, 19.907], [0.923, 4.4, 13.891], [7.118, 0.619, 24.774], [3.625, 5.872, 24.786], [1.743, 2.459, 18.859], [7.138, 4.993, 21.19], [3.578, 1.977, 20.642], [3.622, 9.752, 23.298], [5.408, 4.44, 19.105], [0.109, 9.305, 17.463], [7.122, 5.872, 24.792], [2.681, 5.224, 18.844], [8.872, 8.638, 23.024], [0.021, 10.015, 21.168], [8.746, 0.959, 20.676], [5.372, 3.387, 23.02], [0.13, 5.872, 24.795], [1.868, 1.913, 24.406], [10.462, 2.064, 20.679], [5.266, 0.799, 20.601], [5.282, 5.697, 20.703], [8.813, 10.008, 19.211], [0.123, 9.753, 23.3], [0.117, 0.618, 24.775], [8.874, 7.17, 24.42], [0.062, 8.899, 19.432], [7.121, 4.506, 23.317], [1.866, 10.054, 19.388], [3.619, 3.061, 24.835], [0.126, 8.316, 24.833], [3.155, 6.514, 15.56], [5.408, 3.129, 14.517], [4.162, 5.21, 12.58], [9.773, 3.539, 14.922], [7.111, 8.621, 19.412], [0.858, 7.862, 14.678], [5.12, 9.832, 19.067], [3.968, 3.918, 16.947], [2.666, 7.309, 13.482], [9.638, 9.976, 12.725], [6.983, 2.928, 18.341], [0.364, 4.248, 16.729], [1.43, 9.893, 11.485], [3.699, 9.984, 21.247], [5.774, 8.349, 9.722], [2.684, 1.029, 14.442], [8.603, 1.789, 13.478], [6.948, 1.974, 20.455], [3.276, 3.157, 14.317], [4.42, 6.14, 17.474], [10.193, 7.75, 11.871], [2.376, 3.92, 12.255], [5.654, 7.05, 19.274], [9.386, 7.896, 14.1], [5.446, 9.593, 13.799], [9.856, 1.934, 16.564], [9.02, 7.395, 19.866], [2.244, 4.564, 15.698], [2.052, 8.775, 16.318], [5.362, 8.968, 16.198]]}, "structure_after_r2SCAN": {"cell_angstrom": [10.5, 10.5, 30.0], "elements": "Si O O Si O O O O O O O O O O Si O O O O Si O Si O Si O O O Si O O Si O Si Si O O O O O Si O O Si Si Si Si Si O O O O O O Si Si O O O Si Si Si Si O O O O O O Si Si O O O O O Hf O O Hf Hf O O O Hf Hf O Hf O Hf O O Hf O O O O O O O O O O Hf Hf O Hf O Hf Hf Hf O O Hf O O O O O O O O Hf O O O O O O Hf O O Hf O Hf Hf O Hf O Hf Hf Hf O O O O Sm O Sm Sm O O O Sm O Sm O O O O Sm O O O Sm O Sm O Sm Sm O O Sm Sm O", "tags": "011000001100101101111111010100100110011011101011111001101100001100000110122221121212221222111222221221211121111121112211121121211222111122212122111111111111111111111111111111", "positions_angstrom": [[5.218, 5.362, 7.925], [1.798, 6.275, 11.52], [8.22, 3.921, 9.246], [4.324, 3.213, 6.036], [1.137, 1.319, 5.851], [6.629, 0.207, 6.054], [0.399, 10.289, 8.006], [4.559, 6.758, 7.366], [1.474, 3.663, 10.279], [5.031, 1.269, 15.06], [2.836, 3.386, 5.394], [2.194, 7.564, 6.582], [0.938, 8.021, 9.671], [7.838, 1.337, 8.171], [1.247, 2.532, 9.206], [10.015, 5.797, 10.067], [4.456, 1.588, 6.164], [9.521, 9.581, 10.05], [6.548, 6.56, 11.572], [7.254, 1.793, 12.167], [5.388, 5.657, 9.489], [4.654, 9.55, 9.312], [4.024, 10.196, 10.672], [7.294, 5.752, 15.326], [0.028, 6.51, 5.433], [6.635, 0.335, 12.299], [10.154, 7.907, 7.587], [0.554, 6.834, 10.728], [5.563, 3.87, 5.16], [4.366, 4.037, 7.458], [6.823, 8.507, 16.127], [4.326, 9.26, 6.213], [7.028, 4.199, 5.861], [8.867, 5.384, 8.962], [7.786, 6.612, 9.21], [3.38, 8.829, 8.578], [7.637, 2.713, 6.07], [7.914, 9.044, 17.156], [3.054, 9.584, 14.156], [1.472, 2.885, 6.13], [2.921, 1.577, 12.209], [6.687, 6.845, 16.411], [5.441, 6.324, 12.754], [0.607, 7.782, 6.263], [2.65, 0.553, 11.01], [0.201, 0.11, 6.384], [10.418, 9.489, 11.417], [7.223, 4.252, 15.939], [6.259, 2.999, 12.476], [8.763, 6.06, 14.799], [4.79, 7.761, 13.014], [1.792, 2.91, 7.722], [9.182, 0.542, 6.073], [6.376, 6.872, 9.987], [8.566, 2.311, 9.304], [9.522, 5.233, 7.483], [6.249, 5.736, 14.077], [2.112, 1.209, 9.648], [10.381, 8.952, 8.819], [7.81, 1.194, 6.569], [5.103, 0.162, 6.606], [3.623, 8.076, 7.152], [10.157, 2.158, 9.09], [8.111, 1.87, 10.781], [5.194, 0.178, 8.214], [0.514, 9.245, 5.549], [6.644, 5.122, 7.157], [0.252, 3.848, 5.657], [9.777, 5.136, 5.896], [9.582, 0.883, 13.794], [0.386, 1.802, 13.895], [8.309, 4.967, 5.174], [7.169, 8.619, 14.57], [5.435, 9.049, 23.039], [5.436, 6.33, 22.854], [1.938, 7.585, 24.436], [1.937, 6.331, 22.854], [0.311, 5.292, 21.15], [9.016, 5.909, 20.574], [5.433, 2.329, 24.428], [7.106, 10.372, 21.189], [3.683, 1.036, 24.792], [5.016, 2.12, 18.528], [7.184, 10.167, 23.324], [0.185, 4.922, 23.342], [1.932, 3.804, 23.046], [3.412, 9.017, 19.792], [7.182, 3.477, 24.862], [8.932, 2.329, 24.43], [8.935, 3.808, 23.049], [3.054, 0.536, 16.683], [5.008, 0.651, 17.055], [8.978, 4.722, 19.001], [7.184, 8.731, 24.858], [1.928, 1.081, 22.841], [8.939, 6.336, 22.86], [8.932, 1.082, 22.841], [1.937, 9.051, 23.038], [9.282, 10.466, 15.089], [0.183, 3.476, 24.863], [5.433, 1.078, 22.84], [3.36, 8.209, 18.009], [3.685, 4.919, 23.334], [1.766, 1.446, 20.691], [8.902, 2.134, 18.666], [3.642, 3.65, 18.981], [3.686, 8.733, 24.857], [2.113, 6.173, 20.678], [9.015, 0.532, 17.154], [10.444, 3.37, 18.31], [3.775, 7.425, 20.952], [3.672, 4.894, 21.186], [5.436, 7.583, 24.437], [7.07, 1.194, 17.036], [1.486, 7.912, 19.99], [0.952, 4.82, 13.919], [7.182, 1.035, 24.797], [3.688, 6.288, 24.809], [1.805, 2.755, 18.836], [7.209, 5.349, 21.227], [3.631, 2.344, 20.664], [3.686, 10.168, 23.32], [5.407, 4.759, 19.162], [0.146, 9.628, 17.502], [7.186, 6.288, 24.814], [2.628, 5.48, 18.829], [8.936, 9.054, 23.046], [0.097, 10.421, 21.195], [8.794, 1.346, 20.68], [5.435, 3.804, 23.043], [0.193, 6.289, 24.818], [1.932, 2.329, 24.429], [10.512, 2.454, 20.632], [5.326, 1.167, 20.615], [5.352, 6.022, 20.746], [8.914, 10.395, 19.222], [0.187, 10.17, 23.322], [0.18, 1.035, 24.798], [8.938, 7.586, 24.443], [0.122, 9.262, 19.479], [7.185, 4.922, 23.34], [1.919, 10.418, 19.402], [3.683, 3.477, 24.858], [0.19, 8.732, 24.856], [3.222, 6.811, 15.582], [5.357, 3.429, 14.42], [4.244, 5.262, 12.648], [9.743, 3.82, 14.886], [7.181, 8.972, 19.401], [0.832, 8.014, 14.793], [5.148, 10.165, 19.11], [4.097, 4.163, 16.961], [2.549, 7.46, 13.445], [9.627, 10.202, 12.63], [7.016, 3.306, 18.264], [0.232, 4.623, 16.787], [1.451, 9.979, 11.474], [3.753, 10.374, 21.28], [5.767, 8.374, 9.692], [2.537, 1.245, 14.55], [8.41, 1.962, 13.427], [7.007, 2.34, 20.458], [3.16, 3.357, 14.39], [4.563, 6.44, 17.494], [10.302, 7.882, 11.885], [2.336, 4.036, 12.248], [5.793, 7.305, 19.313], [9.369, 8.164, 14.094], [5.351, 9.834, 13.723], [10.105, 2.178, 16.574], [9.135, 7.75, 19.904], [2.223, 4.866, 15.843], [2.11, 8.973, 16.385], [5.383, 9.2, 16.334]]}, "notes_on_the_results": {"known_limit": "Where our DFT code holds a lanthanide's 4f shell in the core, it uses pslibrary's PAW files with an added f projector. That projector was set by agreement with VASP, so a repeat in VASP isn't wholly independent. "}, "run_times": ["melt and quench of 2 cells with the learned potential PET-MAD, 64 runs (174 atoms): 2,109 to 6,602 s each on 4 vCPUs (AMD EPYC, Intel Xeon).", "r²SCAN relaxation in our DFT code, 126 runs (174 atoms): 210 to 1,578 s each on 16 vCPUs (AMD EPYC, Intel Xeon).", "HSE06 single point in our DFT code, 4 runs (174 atoms): 785 to 1,140 s each on 16 vCPUs (AMD EPYC, Intel Xeon)."]}